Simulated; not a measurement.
{"property": "core-level binding energies and their shifts (XPS)", "surface": "bare NiSi(010), in the setting Pnma, whose b is the shortest axis", "species": "MoCl5 (molybdenum pentachloride), after a reaction on the surface. It is split into Cl4Mo (bonded to the surface's Ni and Si) and Cl (bonded to the surface's Si). Within the adsorbate 1 Mo–Cl bond opened.", "structure_from": "r²SCAN+rVV10 in our DFT code relaxed it, after a search with a learned potential. That search was for the whole adsorbate and met this product on the way, so other products may lie lower, and the barrier to it wasn't calculated. In that functional it lies at -5.09 eV from the clean slab and the free adsorbate.", "series": ["Core levels of the products of the adsorption of compounds of Mo on bare NiSi(010), in the setting Pnma, whose b is the shortest axis, changing the ligands", "Core levels of the products of the adsorption of the compounds MCl5 on bare NiSi(010), in the setting Pnma, whose b is the shortest axis, changing the central atom M", "Core levels of the products of the adsorption of MoCl5 on bare silicides and aluminides, changing the compound"], "slab": "The slab was cut from the bulk crystal, with 5 atomic layers. The lowest 2 are held at the bulk's places. Here its cell has 40 Ni, 40 Si, Mo and 5 Cl in all, on 1.13 nm², which makes 0.89 of the added species per nm². This five-layer slab takes a (1×2) distortion of up to 0.5 Å, which is calculated and not a measured one, and an adsorbate can change it. The clean face is metastable, as a rearranged form of a slab of 80 atoms lies about 0.1 eV lower in r²SCAN+rVV10.", "definition": "A binding energy is the energy that takes one electron out of that atom's core shell, with the other electrons relaxed and the nuclei held, as in the main line of an X-ray photoelectron spectrum (XPS). It counts from the Fermi level. For a shift from a gas, the clean face's work function is added. A shift is this line less the other, so that a positive one is a higher binding energy. Its initial-state part is the change in the depth of the shell's Kohn–Sham level without a hole, and its final-state part is the rest, which is negative where the hole is better screened. Satellites, multiplets and vibrations are left out.", "method": "Plane-wave PAW DFT in VASP 6.6.1, in r²SCAN, RPBE and PBEsol, all on that one structure, with a cutoff of 450 eV, real-space projectors, Gaussian smearing of 0.15 eV, a shifted 3×3 mesh, and the Coulomb kernel cut off across the vacuum. The PAW files are Ni, Si_GW, Mo_sv and Cl_GW. Each energy is the difference of two self-consistent total energies, with and without the hole (ΔSCF). The hole is spherical and has no spin, and the rest of the core is frozen. The runs are spin-polarised, with a free moment. The electron goes to the Fermi level. Our own classical correction, for a charge and its mirror image with the calculated dipole, takes out the repulsion of the hole's periodic images. Charges are Bader's, from critic2, and count the hole's own. They're only a rough guide to a shift, since a hole makes its atom's basin swell, and the border between two atoms of one element moves easily. So a species' gain of Bader electrons overstates what the hole draws from the slab, most of all where its atom is bonded to the surface. A bond here is a distance within about 0.4 Å of the sum of two covalent radii.", "scale": "The calculation gives only differences, so each functional is made to match one measured line of each element, which no shift depends on: Mo 3d5/2 at 227.9 eV from the Fermi level in molybdenum (as given by the X-Ray Data Booklet); Cl 2p3/2 at 207.39 eV in HCl gas (as given by Beach, 1985); Ni 2p3/2 at 852.8 eV from the Fermi level in NiAl (as given by Hsu et al., 1988); Si 2p3/2 at 107.1 eV in SiH4 gas (our estimate from the 107.3 eV that Ozaki et al., 2016 give for Si 2p, which we take for the doublet's centre).", "known_errors": "Our lab check was on faces of metals, clean and with atoms or small molecules. r²SCAN missed 19 measured shifts of the substrate's own top atoms by 0.07 eV on average, or 20% of their mean size (RPBE by 0.06 eV and PBEsol by 0.06 eV), and by 0.1 at most, and had the right sign in 15 of the 15 of 0.2 eV or more. It missed 34 binding energies by 0.20 eV on average, or 0.05% (RPBE by 0.26 eV and PBEsol by 0.27 eV), and by 0.7 at most. In a change of those from one species or surface to another it missed by 0.29 eV, or 23% of the changes' mean size. That met our own marks. It had no case like this one, with such a species on this sort of substrate, so these values' errors may be larger. A transition metal's own line in a compound is less sure: r²SCAN missed 6 measured shifts of Ti, Cr, Fe and Co between gases by 0.45 eV on average, or 18% (HSE06 by 0.30 eV). The scale of Mo and Ni is set in a metallic crystal, and carries over to other materials less well. On such scales r²SCAN's binding energies of gases were off from measurements by -0.1 to +0.1 eV for Sn, -1.2 to -0.3 eV for Ti, -1.1 to -0.3 eV for Cr, +0.3 to +0.4 eV for Fe and +0.2 to +0.9 eV for Co (at most 0.3%), and no other element was tested. A distance between such a line and another element's has that error too, and shifts between like compounds should be surer. On the molecules by which we chose the PAW files, r²SCAN's shifts differed on average from those of all-electron PySCF, whose whole core relaxes, by 0.17 eV for Mo (3%; 4 molecules; 0.04 eV in the final-state part alone), 0.09 eV for Cl (3%; 7 molecules; 0.03 eV in the final-state part alone), 0.08 eV for Ni (8%; 3 molecules; 0.23 eV in the final-state part alone) and 0.18 eV for Si (7%; 6 molecules; 0.11 eV in the final-state part alone). In tests on Al, Cu or Ru, a line moved by 0.02 eV on average and 0.07 at most with the holes twice as far apart, at the same coverage (6 holes, in PBEsol); by 0.01 eV on average and 0.02 at most with a finer k-mesh (6 holes, in PBEsol); by 0.04 eV on average and 0.14 at most with a cutoff of 600 eV and exact projectors (6 holes, in r²SCAN). At the top of a tall species the holes' distance moved one by 0.11 eV. No thicker slab of a metal was tested. No shift of a surface species from a free molecule was checked against measurements, and such a one also has the error of the face's vacuum level. The lines are for this coverage, and include the field of the species in the other cells. In three PBEsol tests outside metals, a quarter of the coverage moved a line by 0.14 to 0.37 eV, or 14 to 27% of the species' change to the vacuum level. A line also depends on its structure: bonds 0.02 Å shorter moved one molecule's Hf 4f by 0.22 eV.", "substrate": {"about": "Its own lines are of a hole in a supercell of 96 atoms of the bulk crystal, at the slab's calculated lattice. The scales' crystals have lattices of their own, so even a pure metal's line can differ a little from the one that sets its scale.", "binding_energy_eV": {"Ni 2p3/2": {"r²SCAN": 853.74, "RPBE": 853.68, "PBEsol": 853.66}, "Si 2p3/2": {"r²SCAN": 99.57, "RPBE": 99.68, "PBEsol": 99.77}}, "clean_face's_work_function_eV": {"r²SCAN": 4.72, "RPBE": 4.54, "PBEsol": 4.73}, "work_function_with_the_species_in_r²SCAN_eV": 4.95}, "lines": [{"line": "Mo 3d5/2", "atom": "Mo1", "which_is": "Mo in Cl4Mo, bonded to 4 Cl, and to Si of the surface", "atoms_like_it_with_itself": 1, "bond_lengths_ang": {"Cl": [2.4, 2.44, 2.54, 2.54], "surface Si": [2.38]}, "height_over_the_clean_face's_outermost_heavy_atom_ang": 2.2, "doubt": "The atom has a moment, so its measured line is split by the hole's spin, and this is only about the mean of those parts.", "binding_energy_eV": {"r²SCAN": 228.05, "RPBE": 227.89, "PBEsol": 227.83}, "shifts": [{"from": "free Mo(CO)6's Mo bonded to 6 C", "eV": {"r²SCAN": -2.08, "RPBE": -2.28, "PBEsol": -2.23}, "initial-state_part_in_r²SCAN_eV": 0.52, "final-state_part_in_r²SCAN_eV": -2.6}], "in_r²SCAN": {"bader_charge_without_and_with_the_hole_e": [1.08, 0.75], "species'_gain_of_bader_electrons_with_the_hole": 1.16, "moment_without_and_with_the_hole_muB": [2.33, 1.73], "correction_for_the_hole's_images_already_included_eV": 0.0}}, {"line": "Cl 2p3/2", "atom": "Cl2", "which_is": "Cl in Cl4Mo, bonded to Mo, and to Si of the surface", "atoms_like_it_with_itself": 2, "bond_lengths_ang": {"Mo": [2.54], "surface Si": [2.28]}, "height_over_the_clean_face's_outermost_heavy_atom_ang": 2.1, "binding_energy_eV": {"r²SCAN": 199.03, "RPBE": 198.99, "PBEsol": 199.03}, "shifts": [{"from": "free HCl's Cl bonded to H", "eV": {"r²SCAN": -3.64, "RPBE": -3.86, "PBEsol": -3.63}, "initial-state_part_in_r²SCAN_eV": 0.35, "final-state_part_in_r²SCAN_eV": -3.99}], "in_r²SCAN": {"bader_charge_without_and_with_the_hole_e": [-0.7, -0.08], "species'_gain_of_bader_electrons_with_the_hole": 0.55, "correction_for_the_hole's_images_already_included_eV": -0.01}}, {"line": "Cl 2p3/2", "atom": "Cl3", "which_is": "Cl, bonded to Si of the surface", "atoms_like_it_with_itself": 1, "bond_lengths_ang": {"surface Si": [2.08]}, "height_over_the_clean_face's_outermost_heavy_atom_ang": 2.1, "binding_energy_eV": {"r²SCAN": 198.46, "RPBE": 198.46, "PBEsol": 198.49}, "shifts": [{"from": "free HCl's Cl bonded to H", "eV": {"r²SCAN": -4.21, "RPBE": -4.39, "PBEsol": -4.17}, "initial-state_part_in_r²SCAN_eV": -0.45, "final-state_part_in_r²SCAN_eV": -3.76}], "in_r²SCAN": {"bader_charge_without_and_with_the_hole_e": [-0.75, -0.07], "species'_gain_of_bader_electrons_with_the_hole": 0.47, "correction_for_the_hole's_images_already_included_eV": -0.02}}, {"line": "Cl 2p3/2", "atom": "Cl4", "which_is": "Cl in Cl4Mo, bonded to Mo, and to 2 Ni of the surface", "atoms_like_it_with_itself": 1, "bond_lengths_ang": {"Mo": [2.44], "surface Ni": [2.53, 2.6]}, "height_over_the_clean_face's_outermost_heavy_atom_ang": 2.2, "binding_energy_eV": {"r²SCAN": 198.43, "RPBE": 198.47, "PBEsol": 198.52}, "shifts": [{"from": "free HCl's Cl bonded to H", "eV": {"r²SCAN": -4.24, "RPBE": -4.39, "PBEsol": -4.14}, "initial-state_part_in_r²SCAN_eV": -0.06, "final-state_part_in_r²SCAN_eV": -4.18}], "in_r²SCAN": {"bader_charge_without_and_with_the_hole_e": [-0.58, -0.04], "species'_gain_of_bader_electrons_with_the_hole": 0.62, "correction_for_the_hole's_images_already_included_eV": -0.01}}, {"line": "Cl 2p3/2", "atom": "Cl5", "which_is": "Cl in Cl4Mo, bonded to Mo, and to Ni of the surface", "atoms_like_it_with_itself": 1, "bond_lengths_ang": {"Mo": [2.4], "surface Ni": [2.34]}, "height_over_the_clean_face's_outermost_heavy_atom_ang": 2.6, "binding_energy_eV": {"r²SCAN": 198.36, "RPBE": 198.4, "PBEsol": 198.43}, "shifts": [{"from": "free HCl's Cl bonded to H", "eV": {"r²SCAN": -4.31, "RPBE": -4.46, "PBEsol": -4.23}, "initial-state_part_in_r²SCAN_eV": -0.37, "final-state_part_in_r²SCAN_eV": -3.94}], "in_r²SCAN": {"bader_charge_without_and_with_the_hole_e": [-0.57, -0.02], "species'_gain_of_bader_electrons_with_the_hole": 0.65, "correction_for_the_hole's_images_already_included_eV": -0.02}}, {"line": "Ni 2p3/2", "atom": "Ni6", "which_is": "surface Ni bonded to 4 Si, and to Cl of the species", "atoms_like_it_with_itself": 2, "bond_lengths_ang": {"Si": [2.2, 2.27, 2.28, 2.36], "species Cl": [2.6]}, "height_over_the_clean_face's_outermost_heavy_atom_ang": 0.1, "binding_energy_eV": {"r²SCAN": 852.8, "RPBE": 852.76, "PBEsol": 852.75}, "shifts": [{"from": "the substrate's own line", "eV": {"r²SCAN": -0.94, "RPBE": -0.92, "PBEsol": -0.91}, "initial-state_part_in_r²SCAN_eV": -0.96, "final-state_part_in_r²SCAN_eV": 0.02}], "in_r²SCAN": {"bader_charge_without_and_with_the_hole_e": [-0.4, -0.01], "correction_for_the_hole's_images_already_included_eV": 0.0}}, {"line": "Si 2p3/2", "atom": "Si7", "which_is": "surface Si bonded to 4 Ni and Si, and to Cl of the species", "atoms_like_it_with_itself": 3, "bond_lengths_ang": {"Ni": [2.27, 2.38, 2.39, 2.42], "Si": [2.45], "species Cl": [2.28]}, "height_over_the_clean_face's_outermost_heavy_atom_ang": 0.1, "binding_energy_eV": {"r²SCAN": 99.82, "RPBE": 99.86, "PBEsol": 99.97}, "shifts": [{"from": "the substrate's own line", "eV": {"r²SCAN": 0.25, "RPBE": 0.18, "PBEsol": 0.2}, "initial-state_part_in_r²SCAN_eV": 0.26, "final-state_part_in_r²SCAN_eV": -0.01}], "in_r²SCAN": {"bader_charge_without_and_with_the_hole_e": [0.67, -0.11], "range_of_the_like_atoms'_initial-state_shifts_from_this_one_eV": [-0.1, 0.01], "correction_for_the_hole's_images_already_included_eV": 0.0}}, {"line": "Ni 2p3/2", "atom": "Ni8", "which_is": "surface Ni bonded to 5 Si, and to Cl of the species", "atoms_like_it_with_itself": 1, "bond_lengths_ang": {"Si": [2.32, 2.34, 2.44, 2.5, 2.52], "species Cl": [2.53]}, "height_over_the_clean_face's_outermost_heavy_atom_ang": 0.0, "binding_energy_eV": {"r²SCAN": 852.52, "RPBE": 852.51, "PBEsol": 852.53}, "shifts": [{"from": "the substrate's own line", "eV": {"r²SCAN": -1.22, "RPBE": -1.16, "PBEsol": -1.13}, "initial-state_part_in_r²SCAN_eV": -0.92, "final-state_part_in_r²SCAN_eV": -0.3}], "in_r²SCAN": {"bader_charge_without_and_with_the_hole_e": [-0.09, 0.2], "correction_for_the_hole's_images_already_included_eV": 0.0}}, {"line": "Si 2p3/2", "atom": "Si9", "which_is": "surface Si bonded to 4 Ni and Si, and to Mo of the species", "atoms_like_it_with_itself": 1, "bond_lengths_ang": {"Ni": [2.29, 2.33, 2.34, 2.52], "Si": [2.42], "species Mo": [2.38]}, "height_over_the_clean_face's_outermost_heavy_atom_ang": -0.2, "binding_energy_eV": {"r²SCAN": 98.91, "RPBE": 99.05, "PBEsol": 99.16}, "shifts": [{"from": "the substrate's own line", "eV": {"r²SCAN": -0.66, "RPBE": -0.63, "PBEsol": -0.61}, "initial-state_part_in_r²SCAN_eV": -0.64, "final-state_part_in_r²SCAN_eV": -0.02}], "in_r²SCAN": {"bader_charge_without_and_with_the_hole_e": [0.36, -0.55], "correction_for_the_hole's_images_already_included_eV": 0.0}}], "agreement_of_the_functionals": {"shifts_whose_sign_they_agree_on": 9, "shifts_whose_sign_they_disagree_on": 0, "their_mean_span": "0.15 eV, or 6% of the shifts' mean size"}, "clean_face's_top_atoms'_binding_energies_in_r²SCAN_eV": ["Si bonded to 4 Ni and Si, 0.0 Å deep: 98.99", "Ni bonded to 4 Si, 0.0 Å deep: 852.90", "Si bonded to 5 Ni, 0.0 Å deep: 99.49", "Ni bonded to 5 Si, 0.1 Å deep: 852.82", "Ni bonded to 6 Si, 1.4 Å deep: 853.49", "Si bonded to 6 Ni and Si, 1.7 Å deep: 99.35", "Ni bonded to 6 Si, 2.0 Å deep: 853.55"], "structure": {"about": "In Å, with z along the outward normal. The atoms with lines are numbered, and the rest of the species and the slab's nearest atoms follow.", "cell_ang": [[10.179, 0.0, 0.0], [0.0, 11.095, 0.0], [0.0, 0.0, 20.0]], "atoms": ["Mo1 0.00 0.00 0.00", "Cl2 -1.72 1.86 -0.11", "Cl3 -4.94 0.41 -0.11", "Cl4 1.73 -1.71 0.02", "Cl5 -1.78 -1.56 0.39", "Ni6 3.21 -1.78 -2.11", "Si7 -2.59 2.42 -2.14", "Ni8 0.76 -2.55 -2.16", "Si9 -0.19 -0.23 -2.37", "Cl 1.89 1.69 -0.04", "Si -5.25 -0.28 -2.05", "Si 4.20 -2.67 -3.87", "Si 1.77 -0.90 -3.63", "Ni -4.34 3.87 -2.22", "Si 2.31 2.39 -2.16", "Ni -1.74 0.83 -3.68", "Si -0.87 -2.63 -3.80", "Ni -1.81 -1.85 -1.93", "Ni 0.83 1.41 -3.70", "Si 2.57 -4.04 -2.30", "Ni -1.80 4.67 -2.36", "Ni -4.24 1.34 -3.54", "Si -0.78 3.03 -3.66", "Si -0.05 -4.92 -2.20", "Ni 0.83 -4.09 -4.16", "Ni 5.81 -2.50 -2.31", "Ni 3.37 0.77 -3.53", "Si -0.11 0.25 -5.44", "Si -3.40 4.88 -3.92", "Si -3.25 -0.88 -3.50", "Si -2.66 1.94 -5.43", "Ni 0.68 3.94 -2.22", "Ni 3.30 -1.23 -5.44", "Ni 0.71 -1.92 -5.47"]}, "run_times": ["the ground state of a slab in VASP, in PBEsol and then RPBE and then r²SCAN (86 atoms): 2,744 s on 16 vCPUs (AMD EPYC).", "a core hole of a slab in VASP, in PBEsol and then RPBE and then r²SCAN, 9 runs (86 atoms): 2,498 to 5,823 s each on 16 vCPUs (AMD EPYC, Intel Xeon)."]}